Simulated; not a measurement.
{"formula": "Rb2MnF5", "space_group": "P4/mmm", "property": "lattice thermal conductivity", "of": {"temperature_K": 300}, "method": {"name": "the phonons' Boltzmann equation with three-phonon, four-phonon and isotope scattering but none by spins, and wave-like tunnelling between branches, on forces from r²SCAN+U", "program": "The DFT code, phono3py 4.13 and FourPhonon 1.3, with our own scripts for the force constants", "known_error": "In our tests near 300 K, some in PBEsol, crystals that were too anharmonic for this method or had imaginary modes came out at 0.3 to 4 times the measured value."}, "notes": ["The crystal is taken as perfectly ordered, and any mixing of its elements on one kind of site, as in a solid solution, would usually lower the conductivity, and greatly if their masses differ widely.", "The forces are those of the antiferromagnetic state that was calculated, at 0 K. Heat that the spins carry is left out, and so is their scattering of phonons. That scattering would lower the lattice's part, above all where the spins are disordered. In our test at 300 K, MnF₂, MnO and MnTe, and NiO and Fe₂O₃ with a U, came out at 0.7 to 1.4 times their measured conductivities, but Cr₂O₃ at 3.4 times.", "Wavevectors q are in the reciprocal axes of the conventional cell.", "The remaining notes are on the crystal's structure and ground state.", "In our tests on five chlorides and bromides, the gap in r²SCAN with a U was up to 1.5 eV too narrow. We have tested no fluoride, whose gap may be several eV too narrow.", "r²SCAN+U can choose the wrong magnetic order, or give one to a crystal that really has none."], "caution": "Some of these results are doubtful; see the notes after them.", "values": {"conductivity_W_per_m_K": null}, "structure": {"cell": {"a": 6.032, "c": 4.155}, "sites": [["Rb", "2e", 0, 0.5, 0.5], ["Mn", "1a", 0, 0, 0], ["F", "1b", 0, 0, 0.5], ["F", "4j", 0.2187, 0.2187, 0]], "relaxed_in": "r²SCAN+U (U = 1.7 eV on Mn)", "starting_structure": "a calculated one from the Materials Project"}, "ground_state": {"method": "r²SCAN+U", "program": "dft", "energy_above_hull_meV_per_atom": 0, "magnetic_order": "antiferromagnetic"}, "notes_on_the_results": {"notes": ["The conductivity isn't settled, since at 300 K the calculated widths of its phonons are on average 11.8% of their frequencies, and we trust this perturbation theory only up to 8%. Without four-phonon scattering, whose calculated rates are unsure once they are so high, the mean width would be 7.2%. The fitted force constants give no imaginary phonon.", "The solution itself came to 0.82 W/(m K), as a mean over directions. That and the figures below may be far off, and count as no values. In our tests, crystals that were too anharmonic mostly came out at 0.4 to 0.9 times their measured conductivities, but CuI at 4 times. The force constants were fitted to the forces in 48 randomly displaced supercells, with Born charges found by perturbation theory with PBEsol+U, on the crystal as relaxed in that, with a U of 3.9 eV on Mn.", "By direction, the solution came to 0.54 W/(m K) in the plane of a and b, and 1.36 along c.", "The heat capacity is 1.94 MJ/(m³ K). In displacements as large as classical thermal motion's, the cubic forces are 21% of the harmonic ones. The strongest bonds set that figure, which says little of a loosely held atom. Over all the modes, most of which carry little heat, the phonons' widths are on average 11.8% of their frequencies, and would be 7.2% without four-phonon scattering. Four-phonon collisions make 28% of the scattering of those that carry the heat.", "Half of the heat is carried by phonons below 84 cm⁻¹, and nine tenths below 343, in a spectrum that reaches 614 and whose widest gap runs from 477 to 514. Half is carried by free paths of over 1.8 nm, in modes that hold 6.0% of the heat capacity. Half is carried by phonons that are faster than 1.9 km/s, and half by those that live longer than 0.96 ps. These medians follow whichever modes still carry the heat, so more scattering can raise them. Those figures are of the mean over directions. In the worst one, half of the heat is carried by modes that hold 1.4% of the heat capacity, and the carriers' velocities have a median component that way of 1.2 km/s, and their lifetimes a median of 1.7 ps. In the best, those are 4.8%, 2.1 km/s and 0.77 ps.", "By frequency, in steps of 50 cm⁻¹ from zero, the shares of the heat are 35, 20, 8, 6, 6, 7, 9, 3 and 2%, with 5% above 450. By branch, counted from the lowest at each wavevector, the first 6 carry 11, 13, 18, 3, 2 and 4%, and the other 18 together 48%.", "These are the 8 modes with the largest shares of the heat on this mesh of 1,215 wavevectors, each with its number of equivalent wavevectors, its frequency, speed and lifetime, and their joint share: branch 3 at q = (0, 0, 1/15), ×2, 26 cm⁻¹, 4.7 km/s, 9.6 ps, 2.4%; branch 3 at q = (1/9, 0, 1/15), ×8, 30 cm⁻¹, 3.9 km/s, 3.3 ps, 2.3%; branch 3 at q = (1/9, 0, 0), ×4, 21 cm⁻¹, 3.2 km/s, 6.5 ps, 1.8%; branch 2 at q = (1/9, 0, 1/15), ×8, 19 cm⁻¹, 2.3 km/s, 6.0 ps, 1.4%; branch 3 at q = (1/9, 1/9, 1/15), ×8, 34 cm⁻¹, 3.6 km/s, 2.5 ps, 1.3%; branch 1 at q = (1/9, 0, 1/15), ×8, 13 cm⁻¹, 1.6 km/s, 10 ps, 1.2%; branch 1 at q = (1/9, 0, 0), ×4, 8 cm⁻¹, 1.3 km/s, 25 ps, 1.2%; branch 3 at q = (1/9, 0, 2/15), ×8, 51 cm⁻¹, 3.6 km/s, 2.6 ps, 1.2%. The modes nearest Γ also stand for the longer waves that the mesh misses, so their shares, and those of the lowest frequencies, depend on the mesh. The four-phonon rates are sampled at random, so the lifetime and share of a mode that is scattered mostly that way can be far off.", "It would be 39% higher without four-phonon scattering, the same with one isotope of each element, and 1% higher by relaxation times. Tunnelling between modes gives 22% of it, or 0.18 W/(m K), which is left out of the shares of the heat above. Our own correction for the longest sound waves, which phono3py's mesh samples poorly, gives 5% of the conductivity. In grains of 100 nm, whose walls scatter every phonon, it is 0.78 W/(m K), or 95% as much. That includes 0.18 W/(m K) of tunnelling, which was calculated again with the walls' scattering added to the modes' widths. Of the heat in those grains, tunnelling aside, half is carried below 91 cm⁻¹ and nine tenths below 347, and the lowest three branches carry 39%. With tunnelling, the conductivity within such a grain is 0.52 W/(m K) along a, 0.52 along b and 1.31 along c. Tunnelling isn't calculated again for the mean values without four-phonon scattering and with one isotope of each element, but is held at 0.18 W/(m K).", "By the fitted force constants, the lowest optical mode at Γ is 63 cm⁻¹, moving the atoms mostly along c, with 100% of its kinetic energy on Rb; and the lowest mode of the waves that double the cell, at M, is 23 cm⁻¹, moving the atoms mostly perpendicular to c, with 90% of its kinetic energy on Rb. Under 40 cm⁻¹ the fit can be off by tens of cm⁻¹, and can hide a weak instability. A mode can be low because its atoms are heavy, so these shares needn't show which atom is held most loosely.", "At 300 K its phonons are strongly damped. Heat then also shifts their frequencies, which is left out, and can change the value by a third or more.", "A separate calculation of its harmonic spectrum, by frozen waves, found no imaginary mode at its own wavevectors."]}, "run_times": {"this_property": ["Drawing of randomly displaced supercells: 1 s on 4 vCPUs (AMD EPYC).", "r²SCAN+U single point, 48 runs (spin-polarised): from 10 s (64 atoms, 2 k-points) to 54 s (64 atoms, 4 k-points) on 16 vCPUs, summing to 16 min.", "r²SCAN+U single point, 4 runs (spin-polarised): from 23 s to 26 s (both of those: 64 atoms, 1 k-point) on 4 vCPUs (AMD EPYC), summing to 95 s.", "PBEsol+U single point, 5 runs (16 atoms, spin-polarised): from 4 s (3×3×3 k-mesh, light settings) to 11 s (32 k-points) on 4 vCPUs (AMD EPYC), summing to 39 s.", "PBEsol+U search for the lowest filling of the orbitals, 2 runs (16 atoms, 2×2×2 k-mesh, spin-polarised, light settings): 4 to 5 s each on 4 vCPUs (AMD EPYC).", "PBEsol+U relaxation (16 atoms, 32 k-points, spin-polarised, 4 steps): 17 s on 4 vCPUs (AMD EPYC).", "PBEsol+U single point with band energies, 2 runs (16 atoms, 5×5×5 k-mesh, spin-polarised): 8 s (bands at 38 k-points) and 10 s (bands at 29 k-points) on 16 vCPUs (AMD EPYC).", "PBEsol+U DFPT permittivity and Born charges with their ground state (16 atoms, 4×4×4 k-mesh, further k-points of its own for the field's response, spin-polarised): 22 s on 16 vCPUs (AMD EPYC).", "phono3py and FourPhonon, phonon Boltzmann transport with three-phonon scattering and randomly sampled four-phonon processes, after a fit of force constants to given forces (8 atoms, 1,215 three-phonon q-points): 1.9 min on 16 vCPUs (Intel Xeon).", "Together these used 5.1 vCPU-hours."]}}